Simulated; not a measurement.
{"formula": "TiNb3In2C2", "space_group": "P3m1", "property": "optical response and colour of a metal", "method": {"name": "r²SCAN", "program": "dft", "known_error": "In our tests on 21 metals, its reflectance near 633 nm missed the measured one by 4 percentage points in the median, but by 19 to 28 in copper, TiN and AuAl₂, and in an earlier test by 38 in VN."}, "notes": ["The spectrum is that of independent particles, without local fields or spin–orbit coupling. The free electrons' damping isn't calculated, but taken as 0.1 eV. The transitions between bands are smeared by 0.1 eV, and their lifetimes, which would smooth peaks and dips, are left out.", "A reflectance is a flat surface's at normal incidence, and the colour is that of its mirror reflection in daylight. They and ε are means over polarisations. The film is free-standing and has that mean ε, and the sunlight is AM1.5G. The sphere is far smaller than the wavelength, and a value for a range is a mean over photon energy. The dip is the lowest clear local minimum from 390 to 750 nm, and its place is only rough.", "The lowest plasmon is taken as the first energy at which ε₁ rises through zero with an ε₂ under 2, or under 5 if that zero is sharp. The strongest peak of energy loss can lie far higher. Over 8 eV ε₁ often grazes zero, so the plasmon can be many eV wide, and another zero could have counted. Its energy hasn't been tested against measurement."], "values": {"unscreened_plasma_energy_of_free_electrons_eV": 3.09, "least_unscreened_plasma_energy_over_polarisations_eV": 2.02, "polarisation_of_plasmon_and_onset": "across c", "lowest_plasmon_eV": 16.94, "interband_onset_eV": null, "reflectance_percent": {"450 nm": 51, "550 nm": 48, "633 nm": 47, "650 nm": 47}, "permittivity_at_633_nm": {"ε1": 8.0, "ε2": 17}, "dip_in_reflectance": {"wavelength_nm": 630, "reflectance_percent": 47}, "interband_ε2": {"0.5 eV": 59, "0.75 eV": 33, "1 eV": 29, "1.25 eV": 29, "1.5 eV": 21, "2 eV": 17, "3 eV": 18, "5 eV": 15}, "colour_CIELAB": {"L*": 75, "a*": 0, "b*": -3, "C*": 3}, "sunlight_absorbed_by_an_opaque_piece_percent": 47, "daylight_through_a_10_nm_film_percent": 23, "width_of_hyperbolic_range_eV": 0.0, "absorption_of_a_small_sphere_in_water_um2_per_um3": {"400 to 700 nm": 11, "700 to 1350 nm": 5.3}, "mean_interband_ε2_from_800_to_2500_nm": 32}, "structure": {"cell": {"a": 3.156, "c": 14.447}, "sites": [["Ti", "1a", 0, 0, 0], ["Nb", "1a", 0, 0, 0.3349], ["Nb", "1b", "1/3", "2/3", 0.5014], ["Nb", "1b", "1/3", "2/3", 0.8381], ["In", "1a", 0, 0, 0.6699], ["In", "1b", "1/3", "2/3", 0.1661], ["C", "1c", "2/3", "1/3", 0.4179], ["C", "1c", "2/3", "1/3", 0.9249]], "relaxed_in": "r²SCAN", "starting_structure": "a calculated one from the Open Quantum Materials Database"}, "ground_state": {"method": "r²SCAN", "program": "dft", "energy_above_hull_meV_per_atom": 0, "magnetic_order": "none"}, "notes_on_the_results": {"notes": ["The free electrons' plasma energy is 3.09 eV (3.5 across c and 2.0 along c). The plasmon is given for light polarised across c, where the crystal conducts best. That polarisation's ε₁ first rises through zero at 0.75 eV, but with an ε₂ of 38 that is too damped to count as a plasmon. The lowest zero that is sharp, or has little loss, is the plasmon at 16.94 eV.", "Up to 8 eV, the mean ε₂ of the transitions between bands has a local peak of 16 at 4.8 eV. For light polarised across c, the ε₂ of the transitions between bands is already over 1 at 0.3 eV, the lowest energy that is looked at, so no onset is given. A clear window, in which it stays under 1 just above the plasmon, is looked for only where the plasmon lies under 5 eV.", "At 633 nm, depending on the polarisation, it reflects 48% across c and 44% along c, a contrast of 3 points by the unrounded values.", "Between 0.5 and 5 eV, a small sphere of it in water absorbs with its most prominent peak at 4.20 eV, where its cross-section for each volume is 31 μm² per μm³ and ε is 3.2 + 9.1i for the polarisation that absorbs most. The sphere's plasmon needs ε₁ near −3.5 and a small ε₂.", "From 4.77 eV to 5.26 eV, ε₁ is negative for one polarisation and positive for another, and that is the widest of several such stretches. But to count as hyperbolic it has to be larger in size than ε₂ in both, and no such range is 0.05 eV wide. Within that stretch it comes nearest at 5.12 eV, where ε is −2.8 + 14i across c and 3.5 + 17i along c."]}, "run_times": {"this_property": ["r²SCAN single point with independent-particle optics (8 atoms, 576 k-points, 103 bands, k·p interpolation between the k-points): 75 s on 4 vCPUs (AMD EPYC)."]}}